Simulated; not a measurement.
{"material": "amorphous Mo₇₂Al₂₈", "family": "amorphous metals", "design": {"base": "Mo", "second": "Al", "second_percent": 28, "third": null, "third_percent": 0, "fourth": null, "fourth_percent": 0}, "nominal_atomic_percent": {"Al": 28.0, "Mo": 72.0}, "method": "One cell of this glass, which learned potentials quenched from the melt and DFT then relaxed. One cell's values scatter about the glass's. So fast a quench leaves more disorder than a real glass has, and the composition may really crystallise or unmix. VASP then calculated the cells in r²SCAN at one k-point, without spin. A cell counts as relaxed if no force is over 0.15 eV/Å. For the moduli, our DFT code relaxed the atoms of this cell further, to a tolerance of 0.01 eV/Å, in r²SCAN at one k-point, at VASP's volume and with spin treated as in VASP. Atoms moved by up to 0.41 Å, so the moduli are of a slightly different structure from the other values'. Our DFT code then relaxed the atoms again under each of six strains, at ±1%. A cell gives no moduli if an atom then moves by over 0.15 Å. One k-point is coarse for a metal, so a finer mesh could move the moduli either way. The moduli are Voigt's averages, an upper bound. Neighbours are counted within the mean of their solid-angle shells, and their means are over the atoms. The mean bond length is over all those pairs. The check against measurements used each kind of bond's median instead, and not this mean. The formation energy is from the elements' crystals and molecules, whose runs had their own cutoff and k-meshes, with no correction.", "check_against_measurements": {"summary": "Against measurements on amorphous metals, this method's mean error, and its root-mean-square error in a change, were: density 3% high and 9% (31 cases); Young's modulus 9% low and 17% (58 cases, and 2 with no value). Over amorphous materials of all sorts, they were 1% high and 2% for 50 bond lengths, and 1% high and 13% for 53 coordination numbers. No formation energy or thermal conductivity was compared. Magnetisations were compared almost only for alloys rich in Fe, Co and Ni. The spins start parallel, so a dilute alloy can keep a moment here and really be no ferromagnet, as Co₄₅Y₅₅ did, with 0.12 T. Moduli for which DFT relaxed the atoms under strain, as here, weren't compared with measurements. In those that were, a learned potential proposed how the atoms shift, which relaxes them less fully, and so gives stiffer values. So this record's method is probably further below measured moduli, on average, than that comparison shows.", "properties": {"density": {"bar": "missed, with an error in a change of 9%, against a bar of 5.5% and 80% for predicting no change", "least_change_taken_as_resolved": "10%"}, "Young's modulus": {"bar": "unchecked", "least_change_taken_as_resolved": "22%"}}}, "atoms_in_the_cell": {"Al": 28, "Mo": 72}, "density_g_per_cm3": 8.11, "youngs_modulus_gpa": 165.565, "mean_coordination": 12.74, "mean_bond_length_angstrom": 2.862, "formation_energy_ev_per_atom": 0.071, "bulk_modulus_gpa": 198.11, "shear_modulus_gpa": 60.838, "failures": [], "structure_from_the_learned_potential": {"cubic_cell_side_angstrom": 11.625, "positions_angstrom": {"Al": [[9.534, 3.144, 7.704], [3.901, 4.005, 2.485], [0.349, 6.502, 2.042], [5.069, 7.705, 4.239], [11.389, 0.324, 10.079], [8.558, 2.28, 1.161], [0.513, 1.307, 4.06], [5.467, 7.794, 10.057], [10.386, 5.398, 4.091], [7.641, 9.772, 9.267], [9.3, 5.185, 9.244], [4.906, 1.578, 2.53], [1.892, 9.819, 6.155], [4.116, 5.309, 4.887], [8.131, 4.434, 2.776], [4.299, 0.292, 10.287], [11.489, 5.239, 10.974], [7.881, 1.452, 4.221], [3.501, 9.453, 10.823], [1.758, 6.367, 8.131], [1.045, 10.918, 2.533], [6.583, 0.633, 9.208], [10.948, 7.86, 0.042], [9.483, 7.929, 4.922], [2.611, 4.408, 9.948], [11.53, 10.85, 7.616], [8.616, 4.865, 0.109], [7.06, 11.266, 6.753]], "Mo": [[7.143, 11.556, 2.056], [1.299, 5.47, 5.59], [10.691, 4.135, 1.547], [2.201, 6.979, 11.05], [2.953, 6.59, 2.72], [1.625, 0.909, 6.393], [2.958, 9.273, 3.645], [3.036, 2.693, 4.808], [8.381, 10.44, 4.303], [6.174, 3.785, 0.846], [0.115, 1.869, 8.14], [11.12, 10.439, 0.443], [7.726, 2.914, 9.927], [5.137, 10.02, 8.483], [6.661, 5.449, 9.944], [10.012, 1.003, 5.87], [1.888, 11.581, 11.498], [10.115, 9.534, 9.562], [4.396, 5.438, 0.043], [2.599, 3.757, 7.28], [7.178, 2.155, 7.086], [8.524, 7.467, 10.52], [2.915, 7.42, 5.879], [0.763, 8.097, 4.197], [5.243, 3.661, 6.564], [5.971, 3.411, 4.138], [10.096, 2.74, 3.499], [6.962, 8.888, 5.741], [0.944, 2.714, 11.081], [6.821, 6.912, 0.675], [1.711, 8.828, 1.164], [4.514, 9.841, 6.021], [7.376, 6.146, 4.923], [10.121, 5.757, 6.693], [2.49, 10.956, 8.592], [8.42, 7.421, 7.756], [10.535, 8.921, 2.56], [3.763, 11.123, 1.39], [2.166, 1.889, 2.088], [4.553, 8.193, 1.381], [7.328, 8.466, 2.834], [3.291, 8.362, 8.353], [6.166, 9.996, 0.031], [3.701, 2.496, 0.116], [7.294, 4.827, 7.58], [5.836, 5.816, 2.63], [6.199, 1.33, 0.101], [4.33, 5.76, 8.612], [0.21, 4.347, 8.506], [9.163, 6.781, 2.043], [11.077, 7.051, 9.162], [4.319, 1.051, 7.296], [11.203, 1.391, 1.107], [11.473, 8.082, 6.953], [0.97, 9.274, 9.889], [11.56, 3.325, 5.778], [9.27, 9.849, 6.888], [8.766, 0.203, 11.122], [9.844, 0.118, 2.74], [5.067, 3.083, 9.36], [11.223, 10.401, 4.946], [9.18, 0.543, 8.479], [8.51, 3.755, 5.39], [2.48, 1.872, 9.172], [5.45, 0.854, 5.017], [5.641, 7.13, 6.985], [5.388, 10.223, 3.261], [10.126, 2.782, 10.433], [3.011, 0.145, 4.266], [1.183, 4.034, 3.358], [8.631, 9.483, 0.697], [1.938, 4.665, 0.911]]}}, "structure_relaxed_by_dft": {"cubic_cell_side_angstrom": 11.62, "positions_angstrom": {"Al": [[9.493, 3.112, 7.706], [3.929, 4.0, 2.61], [0.385, 6.51, 2.016], [5.118, 7.702, 4.353], [11.378, 0.36, 10.077], [8.584, 2.315, 1.119], [0.509, 1.265, 4.032], [5.273, 7.717, 10.125], [10.429, 5.447, 4.006], [7.635, 9.772, 9.203], [9.173, 5.191, 9.142], [4.993, 1.631, 2.556], [1.902, 9.833, 6.147], [4.42, 5.366, 5.256], [8.122, 4.471, 2.771], [4.304, 0.297, 10.326], [11.593, 5.261, 10.925], [7.895, 1.405, 4.283], [3.505, 9.496, 10.857], [1.747, 6.36, 8.105], [1.069, 10.872, 2.544], [6.576, 0.605, 9.213], [10.9, 7.822, 11.613], [9.563, 7.945, 4.944], [2.583, 4.477, 9.948], [11.557, 10.839, 7.65], [8.55, 4.929, 0.036], [6.978, 11.243, 6.832]], "Mo": [[7.167, 11.552, 2.008], [1.302, 5.446, 5.54], [10.634, 4.24, 1.471], [2.179, 7.093, 10.934], [2.978, 6.491, 2.971], [1.62, 0.881, 6.359], [2.95, 9.158, 3.652], [2.9, 2.745, 4.798], [8.447, 10.424, 4.301], [6.181, 3.824, 0.896], [0.125, 1.868, 8.095], [11.112, 10.441, 0.44], [7.684, 2.928, 9.863], [5.117, 9.967, 8.58], [6.601, 5.472, 9.827], [10.054, 1.008, 5.889], [1.895, 11.603, 11.5], [10.1, 9.516, 9.556], [4.394, 5.465, 0.106], [2.452, 3.789, 7.261], [7.176, 2.162, 7.031], [8.433, 7.508, 10.401], [2.895, 7.426, 5.914], [0.76, 8.028, 4.234], [4.962, 3.247, 6.712], [6.063, 3.439, 4.352], [10.061, 2.718, 3.436], [7.017, 8.922, 5.726], [0.941, 2.738, 11.079], [6.763, 6.943, 0.67], [1.722, 8.781, 1.153], [4.521, 9.829, 6.003], [7.47, 6.236, 4.899], [10.1, 5.676, 6.619], [2.488, 10.987, 8.609], [8.469, 7.446, 7.712], [10.557, 8.872, 2.533], [3.786, 11.129, 1.424], [2.245, 1.834, 2.045], [4.514, 8.19, 1.468], [7.359, 8.451, 2.834], [3.213, 8.393, 8.375], [6.146, 10.026, 11.543], [3.702, 2.551, 0.129], [7.08, 4.835, 7.316], [5.814, 5.844, 2.702], [6.237, 1.373, 0.101], [4.334, 5.693, 8.46], [0.085, 4.416, 8.417], [9.162, 6.783, 1.954], [11.034, 7.016, 9.106], [4.407, 0.888, 7.352], [11.263, 1.451, 1.131], [11.49, 8.143, 6.995], [0.972, 9.299, 9.952], [11.521, 3.291, 5.732], [9.276, 9.931, 6.853], [8.762, 0.206, 11.119], [9.85, 0.121, 2.719], [5.041, 3.032, 9.425], [11.228, 10.354, 4.936], [9.176, 0.531, 8.486], [8.654, 3.708, 5.313], [2.531, 1.916, 9.153], [5.481, 0.737, 4.98], [5.68, 7.273, 7.114], [5.444, 10.142, 3.248], [10.12, 2.808, 10.427], [3.092, 0.147, 4.26], [1.058, 3.907, 3.232], [8.607, 9.484, 0.654], [2.0, 4.702, 0.953]]}}, "run_times": ["melt and quench on the learned potential PET-MAD-S 1.6, 6 runs (100 atoms): 3,412 to 6,664 s each on 4 vCPUs (AMD EPYC, Intel Xeon).", "tight r²SCAN relaxation in our DFT code, 6 runs (100 atoms): 28 to 80 s each on 16 vCPUs (AMD EPYC, Intel Xeon).", "r²SCAN relaxations in our DFT code at a strain of each sign, 26 runs (100 atoms): 50 to 135 s each on 16 vCPUs (AMD EPYC, Intel Xeon)."]}